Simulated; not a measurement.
{"formula": "GeS2", "space_group": "I4_1/acd", "property": "spin–orbit splittings at the band edges", "method": {"name": "r²SCAN with spin–orbit coupling", "program": "dft", "known_error": "In our tests on 11 semiconductors with no atom heavier than tellurium, r²SCAN's split-off energies were typically 5% under the measured ones (in Carrier and Wei, arXiv:cond-mat/0403409), while its gaps are usually too narrow, and its spin splittings have had only one test against measurement (Sakano et al., arXiv:1205.3005)."}, "notes": ["The bands, and so the gap, were made self-consistent with spin–orbit coupling, with no atom moved.", "The crystal has an inversion, which with time reversal keeps every level twofold, so no band's spins are split.", "Coordinates of k are in the reciprocal axes of the conventional cell.", "The remaining notes are on the crystal's structure and ground state.", "The gap in r²SCAN+rVV10 is typically 20 to 30% too narrow, by our tests."], "values": {"r²SCAN_gap_without_the_coupling_eV": 2.57, "r²SCAN_gap_with_the_coupling_eV": 2.57, "valence_top_at": "Γ", "conduction_bottom_at": "near k = (0, 0, 0.33)", "valence_spin_splitting_meV": 0, "valence_spin_splitting_coefficient_α_eV_Å": 0, "conduction_spin_splitting_meV": 0, "conduction_spin_splitting_coefficient_α_eV_Å": 0}, "measured": ["Measured on GeS2 (phase not stated): band gap 3.4 eV.", "Measured on GeS2 (amorphous): optical gap 3.2 eV (298 K, approximate)."], "structure": {"origin_choice": 2, "cell": {"a": 11.046, "c": 18.837}, "sites": [["Ge", "32g", 0.0943, 0.1247, 0.3109], ["S", "16d", 0, 0.25, 0.0137], ["S", "16e", 0.2125, 0, 0.25], ["S", "32g", 0.0307, 0.0136, 0.8759]], "relaxed_in": "r²SCAN+rVV10", "starting_structure": "a calculated one from the Materials Project"}, "ground_state": {"method": "r²SCAN+rVV10", "program": "dft", "energy_above_hull_meV_per_atom": 0, "magnetic_order": "none"}, "notes_on_the_results": {"notes": ["Without the coupling, neither edge is a threefold level that lies clear of the other bands, so no split-off energy is given."]}, "run_times": {"this_property": ["r²SCAN single point (48 atoms, 2×2×2 k-mesh): 22 s on 4 vCPUs (AMD EPYC).", "r²SCAN single point (48 atoms, 32 k-points): 20 s on 16 vCPUs (AMD EPYC).", "r²SCAN single point with band energies, 3 runs (48 atoms, 2×2×2 k-mesh): from 20 s (bands at 6 k-points) to 40 s (bands at 31 k-points) on 16 vCPUs (AMD EPYC), summing to 84 s.", "r²SCAN+SOC single point with band energies (48 atoms, 2×2×2 k-mesh, with a search for the band edges over many further k-points): 58 s on 16 vCPUs (AMD EPYC).", "Together these used 45 vCPU-minutes."]}}